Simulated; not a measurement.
{"formula": "C5H5BF4KNO", "space_group": "Pbcm", "property": "spin–orbit splittings at the band edges", "method": {"name": "r²SCAN with spin–orbit coupling", "program": "dft", "known_error": "In our tests on 11 semiconductors with no atom heavier than tellurium, r²SCAN's split-off energies were typically 5% under the measured ones (in Carrier and Wei, arXiv:cond-mat/0403409), while its gaps are usually too narrow, and its spin splittings have had only one test against measurement (Sakano et al., arXiv:1205.3005)."}, "notes": ["The bands, and so the gap, were made self-consistent with spin–orbit coupling, with no atom moved.", "The crystal has an inversion, which with time reversal keeps every level twofold, so no band's spins are split.", "Coordinates of k are in the reciprocal axes of the conventional cell.", "The remaining notes are on the crystal's structure and ground state.", "The gap in r²SCAN+rVV10 is typically 20 to 30% too narrow, by our tests."], "values": {"r²SCAN_gap_without_the_coupling_eV": 4.18, "r²SCAN_gap_with_the_coupling_eV": 4.18, "valence_top_at": "Γ", "conduction_bottom_at": "near k = (0.5, 0, 0.33)", "valence_spin_splitting_meV": 0, "valence_spin_splitting_coefficient_α_eV_Å": 0, "conduction_spin_splitting_meV": 0, "conduction_spin_splitting_coefficient_α_eV_Å": 0}, "structure": {"cell": {"a": 8.5, "b": 13.686, "c": 6.859}, "sites": [["K", "4d", 0.027, 0.19, 0.25], ["B", "4d", 0.1729, 0.425, 0.25], ["C", "4d", 0.3165, 0.9701, 0.25], ["C", "4d", 0.3592, 0.4469, 0.25], ["C", "4d", 0.4231, 0.5408, 0.25], ["C", "4d", 0.4152, 0.0502, 0.25], ["C", "4d", 0.4662, 0.3697, 0.25], ["O", "4c", 0.7963, 0.25, 0], ["N", "4d", 0.3771, 0.8799, 0.25], ["H", "4d", 0.1893, 0.978, 0.25], ["H", "4d", 0.3487, 0.6053, 0.25], ["H", "4d", 0.4243, 0.2948, 0.25], ["H", "8e", 0.2717, 0.7096, 0.5818], ["F", "4d", 0.0836, 0.5112, 0.25], ["F", "4d", 0.3503, 0.1403, 0.25], ["F", "8e", 0.1297, 0.1323, 0.5851]], "relaxed_in": "r²SCAN+rVV10", "starting_structure": "a measured one from the Crystallography Open Database"}, "ground_state": {"method": "r²SCAN+rVV10", "program": "dft", "energy_above_hull_meV_per_atom": 268, "magnetic_order": "none"}, "notes_on_the_results": {"notes": ["Without the coupling, neither edge is a threefold level that lies clear of the other bands, so no split-off energy is given."]}, "run_times": {"this_property": ["r²SCAN single point, 2 runs (72 atoms): 11 s (18 k-points) and 20 s (48 k-points) on 16 vCPUs (AMD EPYC).", "r²SCAN single point with band energies, 2 runs (72 atoms, 18 k-points): 35 s (bands at 44 k-points) and 53 s (bands at 73 k-points) on 16 vCPUs (AMD EPYC).", "r²SCAN+SOC single point with band energies (72 atoms, 18 k-points, with a search for the band edges over many further k-points): 47 s on 16 vCPUs (AMD EPYC).", "Together these used 44 vCPU-minutes."]}}